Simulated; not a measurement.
{"formula": "Ag3Au3Zn2", "space_group": "Cmcm", "property": "plasma frequency and Fermi velocity", "method": {"name": "r²SCAN", "program": "The DFT code and BoltzTraP2 26.3.1", "known_error": "In our tests on 28 metals, its plasma frequencies missed the measured ones by 13% in the median and were mostly too high, most of all in the magnets Fe and FeSn, at 1.7 and 2.6 times the measured."}, "notes": ["BoltzTraP2 interpolated the bands from 6782 irreducible k-points. The sums over the Fermi surface are at 300 K, without spin–orbit coupling. The plasma frequency is Drude's, unscreened. All electrons are taken to have one mean free path λ, which isn't calculated. Correlations that make electrons heavier are left out."], "structure": {"cell": {"a": 4.314, "b": 9.738, "c": 13.305}, "sites": [["Ag", "4c", 0, 0.2316, 0.25], ["Ag", "8f", 0, 0.4251, 0.0932], ["Au", "4c", 0, 0.9378, 0.25], ["Au", "8f", 0, 0.1141, 0.0621], ["Zn", "8f", 0, 0.2575, 0.6135]], "relaxed_in": "r²SCAN", "starting_structure": "a calculated one from the Alexandria database"}, "values": {"plasma_frequency_eV": 6.58, "rms_fermi_velocity_1e5_m_per_s": 9.9, "resistivity_times_mean_free_path_1e-16_ohm_m2": 12.0, "lowest_plasma_frequency_eV": 6.21, "highest_plasma_frequency_eV": 6.87, "resistivity_times_mean_free_path_along_best_axis_1e-16_ohm_m2": 11.0, "resistivity_times_mean_free_path_along_worst_axis_1e-16_ohm_m2": 13.2}, "ground_state": {"method": "r²SCAN", "program": "dft", "energy_above_hull_meV_per_atom": 61, "magnetic_order": "none"}, "notes_on_the_results": {"notes": ["The plasma frequency is 6.87 eV along c, 6.63 along a and 6.21 along b, with a root mean square of 6.58. On their own k-mesh, these sums have 0.29 states per eV and atom at the Fermi level.", "The resistivity times λ is 11.0 × 10⁻¹⁶ Ω m² along c, 11.8 along a and 13.2 along b, with a harmonic mean of 12.0."]}, "run_times": {"this_property": ["r²SCAN single point with band energies, 27 runs (16 atoms, 160 k-points): from 20 s (bands at 60 k-points) to 95 s (bands at 320 k-points) on 16 vCPUs (Intel Xeon), summing to 28 min.", "BoltzTraP2, band interpolation and Boltzmann transport, 5 runs (16 atoms, 10 bands): from 11 s (60 irreducible k-points) to 54 s (2,376 irreducible k-points) on 4 vCPUs (AMD EPYC), summing to 2.1 min.", "BoltzTraP2, band interpolation and Boltzmann transport (16 atoms, 10 bands, 6,782 irreducible k-points): 3.2 min on 32 vCPUs (AMD EPYC).", "Together these used 9.3 vCPU-hours."]}}